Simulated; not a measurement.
{"formula": "Sr2Pt(OH)8", "space_group": "P2_1/c", "property": "phonon spectrum", "method": {"name": "harmonic phonons by finite displacements in r²SCAN", "program": "The DFT code for the forces and phonopy 4.13 for the interpolation, with our own scripts for the force constants and sums", "known_error": "In our tests of r²SCAN on insulators without moments, the highest optical frequency at Γ, without any longitudinal shift, was typically 1.3% from the measured one (91 crystals) and the entropy at 298 K 1.2% (62), with nine in ten within about 6 and 4%, but one soft polar mode was 30% too low."}, "notes": ["The force constants are from frozen waves at 8 distinct wavevectors, on a superlattice that is at least 11 Å across.", "The LO–TO splitting is from Born charges and ε∞ found by perturbation theory with r²SCAN.", "The sums over the modes are given whether or not the crystal survives to each temperature, and leave out anharmonicity and thermal expansion.", "An instability between the calculated wavevectors could be missed, as could a weak one to a uniform strain.", "The Debye temperature is that of a Debye spectrum with the same mean frequency, and can lie far from the usual one, which rests on the sound waves.", "The dispersion's lines are in the reciprocal axes of the conventional cell, and run from Γ up to the wave that doubles the primitive cell. A point with * is interpolated, which is least sure for the lowest branches, and can make a real mode imaginary. At ζ = 0 the longitudinal modes have their shift for that direction. Only the lowest and the highest modes are listed, and … stands for the rest.", "Wavevectors q are in the reciprocal axes of the conventional cell.", "The values leave out spin–orbit coupling.", "The remaining notes are on the crystal's structure and ground state.", "In our tests on compounds of Rh, Ir, Pd, Pt or Au with oxygen or a halogen, the gap in r²SCAN was typically 30 to 50% narrower than HSE06's, which may itself be too wide."], "values": {"has_imaginary_modes": false, "highest_frequency_cm-1": 3762, "optical_frequencies_at_gamma_cm-1": [62, 68, 85, 93, 95, 98, 108, 113, 118, 122, 126, 127, 134, 140, 148, 148, 169, 173, 174, 175, 181, 184, 189, 194, 208, 224, 226, 227, 237, 268, 277, 277, 278, 289, 291, 292, 298, 300, 305, 305, 308, 309, 325, 340, 343, 350, 357, 386, 391, 393, 397, 466, 509, 511, 511, 518, 521, 531, 533, 539, 541, 546, 549, 555, 560, 567, 570, 583, 599, 602, 612, 648, 678, 711, 725, 855, 856, 857, 857, 944, 950, 963, 975, 1063, 1067, 1106, 1111, 1123, 1124, 1142, 1143, 1298, 1303, 1316, 1323, 3001, 3028, 3037, 3049, 3506, 3514, 3519, 3521, 3640, 3645, 3645, 3646, 3744, 3744, 3762, 3762], "frequencies_at_zone_boundary_cm-1": {"q = (0, 1/2, 0)": [38, 38, 42, 42, 65, 65, 97, 97, 106, 106, 114, 114, 125, 125, 131, 131, 144, 144, 158, 158, 175, 175, 183, 183, 190, 190, 199, 199, 224, 224, 234, 234, 272, 272, 282, 282, 290, 290, 295, 295, 303, 303, 308, 308, 316, 316, 348, 348, 355, 355, 388, 388, 400, 400, 501, 501, 515, 515, 522, 522, 534, 534, 544, 544, 549, 549, 558, 558, 569, 569, 590, 590, 614, 614, 661, 661, 721, 721, 856, 856, 857, 857, 948, 948, 976, 976, 1068, 1068, 1099, 1099, 1133, 1133, 1141, 1141, 1300, 1300, 1321, 1321, 3031, 3031, 3046, 3046, 3514, 3514, 3520, 3520, 3645, 3645, 3646, 3646, 3744, 3744, 3762, 3762], "q = (1/2, 0, 0)": [62, 63, 74, 82, 84, 84, 85, 94, 97, 105, 112, 115, 116, 123, 125, 126, 131, 145, 162, 164, 174, 178, 178, 192, 200, 208, 209, 214, 216, 223, 239, 251, 274, 274, 277, 287, 290, 292, 294, 294, 297, 305, 311, 312, 313, 321, 329, 330, 348, 352, 375, 385, 386, 403, 484, 486, 501, 504, 521, 526, 531, 541, 545, 552, 555, 557, 558, 561, 561, 569, 594, 606, 608, 608, 643, 669, 717, 725, 856, 860, 862, 865, 934, 955, 966, 973, 1082, 1093, 1094, 1103, 1116, 1125, 1137, 1143, 1296, 1305, 1316, 1323, 3001, 3026, 3040, 3067, 3506, 3515, 3521, 3537, 3639, 3642, 3646, 3649, 3744, 3745, 3762, 3762], "q = (1/2, 1/2, 0)": [66, 66, 72, 72, 82, 82, 94, 94, 104, 104, 107, 107, 119, 119, 126, 126, 142, 142, 159, 159, 178, 178, 187, 187, 197, 197, 210, 210, 228, 228, 244, 244, 271, 271, 284, 284, 292, 292, 297, 297, 297, 297, 311, 311, 317, 317, 330, 330, 350, 350, 381, 381, 389, 389, 488, 488, 502, 502, 525, 525, 537, 537, 544, 544, 557, 557, 558, 558, 567, 567, 599, 599, 608, 608, 655, 655, 722, 722, 857, 857, 864, 864, 946, 946, 967, 967, 1086, 1086, 1099, 1099, 1120, 1120, 1141, 1141, 1300, 1300, 1320, 1320, 3010, 3010, 3058, 3058, 3509, 3509, 3530, 3530, 3640, 3640, 3648, 3648, 3744, 3744, 3762, 3762], "q = (0, 0, 1/2)": [70, 70, 74, 74, 78, 78, 95, 95, 100, 100, 104, 104, 124, 124, 134, 134, 148, 148, 158, 158, 166, 166, 176, 176, 195, 195, 213, 213, 227, 227, 244, 244, 270, 270, 277, 277, 297, 297, 299, 299, 302, 302, 310, 310, 324, 324, 330, 330, 339, 339, 380, 380, 405, 405, 483, 483, 502, 502, 531, 531, 534, 534, 547, 547, 549, 549, 564, 564, 565, 565, 616, 616, 626, 626, 683, 683, 694, 694, 846, 846, 850, 850, 947, 947, 973, 973, 1073, 1073, 1096, 1096, 1128, 1128, 1141, 1141, 1299, 1299, 1322, 1322, 3017, 3017, 3031, 3031, 3511, 3511, 3522, 3522, 3642, 3642, 3645, 3645, 3755, 3755, 3755, 3755], "q = (1/2, 0, 1/2)": [70, 70, 83, 83, 87, 87, 92, 92, 100, 100, 101, 101, 122, 122, 134, 134, 145, 145, 164, 164, 180, 180, 183, 183, 194, 194, 198, 198, 220, 220, 240, 240, 269, 269, 280, 280, 288, 288, 301, 301, 304, 304, 308, 308, 323, 323, 326, 326, 336, 336, 387, 387, 400, 400, 486, 486, 489, 489, 526, 526, 532, 532, 547, 547, 555, 555, 561, 561, 566, 566, 621, 621, 625, 625, 684, 684, 698, 698, 843, 843, 846, 846, 946, 946, 962, 962, 1082, 1082, 1101, 1101, 1122, 1122, 1137, 1137, 1300, 1300, 1322, 1322, 3012, 3012, 3035, 3035, 3510, 3510, 3520, 3520, 3641, 3641, 3648, 3648, 3755, 3755, 3755, 3755], "q = (0, 1/2, 1/2)": [70, 70, 73, 73, 76, 76, 90, 90, 101, 101, 108, 108, 126, 126, 135, 135, 144, 144, 153, 153, 175, 175, 178, 178, 196, 196, 215, 215, 220, 220, 239, 239, 270, 270, 277, 277, 294, 294, 300, 300, 305, 305, 310, 310, 327, 327, 329, 329, 342, 342, 390, 390, 396, 396, 484, 484, 500, 500, 526, 526, 538, 538, 545, 545, 551, 551, 564, 564, 565, 565, 616, 616, 625, 625, 681, 681, 697, 697, 847, 847, 849, 849, 949, 949, 969, 969, 1070, 1070, 1106, 1106, 1121, 1121, 1142, 1142, 1299, 1299, 1322, 1322, 3018, 3018, 3030, 3030, 3510, 3510, 3523, 3523, 3642, 3642, 3645, 3645, 3755, 3755, 3755, 3755], "q = (1/2, 1/2, 1/2)": [78, 78, 81, 81, 82, 82, 91, 91, 97, 97, 102, 102, 126, 126, 133, 133, 142, 142, 165, 165, 177, 177, 186, 186, 193, 193, 204, 204, 219, 219, 237, 237, 269, 269, 278, 278, 289, 289, 301, 301, 301, 301, 317, 317, 318, 318, 327, 327, 335, 335, 388, 388, 401, 401, 486, 486, 488, 488, 521, 521, 536, 536, 545, 545, 556, 556, 560, 560, 565, 565, 623, 623, 624, 624, 684, 684, 697, 697, 844, 844, 845, 845, 940, 940, 969, 969, 1079, 1079, 1106, 1106, 1120, 1120, 1138, 1138, 1300, 1300, 1322, 1322, 3011, 3011, 3036, 3036, 3510, 3510, 3520, 3520, 3640, 3640, 3648, 3648, 3755, 3755, 3756, 3756]}, "dispersion_cm-1": {"(ζ, 0, 0)": {"ζ = 0": [0, 0, 0, 62, 69, 85, 93, 95, 100, 108, 118, 119, 122, 127, 128, 135, 140, "…", 3647, 3744, 3745, 3762, 3762], "ζ = 1/4*": [38, 38, 66, 69, 71, 81, 95, 98, 99, 103, 115, 117, 118, 125, 126, 133, "…", 3649, 3744, 3745, 3762, 3762], "ζ = 1/2": [62, 63, 74, 82, 84, 84, 85, 94, 97, 105, 113, 115, 116, 123, 125, "…", 3649, 3744, 3745, 3762, 3762]}, "(0, ζ, 0)": {"ζ = 0": [0, 0, 0, 62, 72, 85, 93, 95, 98, 112, 113, 118, 122, 126, 134, 135, 140, "…", 3646, 3744, 3744, 3762, 3762], "ζ = 1/4*": [19, 21, 34, 54, 60, 87, 92, 97, 99, 111, 111, 119, 123, 126, 132, "…", 3646, 3744, 3744, 3762, 3762], "ζ = 1/2": [38, 38, 41, 41, 65, 65, 97, 97, 106, 106, 115, 115, 125, 125, 131, 131, 144, 144, 158, 158, 175, 175, 183, 183, 190, 190, 199, 199, 224, 224, "…", 3520, 3520, 3645, 3645, 3646, 3646, 3744, 3744, 3762, 3762]}, "(0, 0, ζ)": {"ζ = 0": [0, 0, 0, 62, 69, 85, 93, 95, 99, 108, 114, 118, 122, 126, 127, 140, 144, "…", 3646, 3744, 3747, 3762, 3762], "ζ = 1/4*": [36, 42, 65, 66, 76, 79, 91, 91, 101, 109, 109, 116, 120, 126, 129, "…", 3646, 3748, 3749, 3760, 3760], "ζ = 1/2": [70, 70, 74, 74, 78, 78, 95, 95, 100, 100, 104, 104, 124, 124, 134, 134, 147, 147, 158, 158, 166, 166, 176, 176, 195, 195, 213, 213, 227, 227, "…", 3522, 3522, 3642, 3642, 3645, 3645, 3755, 3755, 3755, 3755]}}, "density_of_states": {"bin_width_cm-1": 200, "percent_of_modes": [23, 24, 15, 7, 7, 7, 4, 0, 0, 0, 0, 0, 0, 0, 0, 4, 0, 4, 7]}, "mean_frequency_cm-1": 900, "mean_frequency_by_element_cm-1": {"Sr": 131, "Pt": 183, "O": 408, "H": 1673}, "debye_temperature_of_the_mean_frequency_K": 1726, "widest_gap_cm-1": 1674, "branch_groups": [{"branches": 32, "range_cm-1": [0, 255], "kinetic_energy_percent": {"O": 48, "Sr": 35, "Pt": 14}}, {"branches": 18, "range_cm-1": [267, 361], "kinetic_energy_percent": {"O": 88}}, {"branches": 4, "range_cm-1": [375, 406], "kinetic_energy_percent": {"O": 87, "H": 10}}, {"branches": 16, "range_cm-1": [466, 571], "kinetic_energy_percent": {"O": 68, "H": 26}}, {"branches": 8, "range_cm-1": [583, 730], "kinetic_energy_percent": {"H": 92}}, {"branches": 4, "range_cm-1": [843, 865], "kinetic_energy_percent": {"H": 98}}, {"branches": 4, "range_cm-1": [934, 977], "kinetic_energy_percent": {"H": 96}}, {"branches": 8, "range_cm-1": [1063, 1145], "kinetic_energy_percent": {"H": 94}}, {"branches": 2, "range_cm-1": [1296, 1306], "kinetic_energy_percent": {"H": 97}}, {"branches": 2, "range_cm-1": [1315, 1327], "kinetic_energy_percent": {"H": 95}}, {"branches": 4, "range_cm-1": [3001, 3067], "kinetic_energy_percent": {"H": 93}}, {"branches": 4, "range_cm-1": [3506, 3537], "kinetic_energy_percent": {"H": 94}}, {"branches": 4, "range_cm-1": [3639, 3650], "kinetic_energy_percent": {"H": 94}}, {"branches": 4, "range_cm-1": [3744, 3762], "kinetic_energy_percent": {"H": 94}}], "zero_point_energy_meV_per_atom": 167.3, "vibrational_free_energy_meV_per_atom": {"50 K": 167, "100 K": 166, "200 K": 158, "298 K": 146, "600 K": 79, "1000 K": -54}, "vibrational_entropy_J_per_K_mol_atoms": {"50 K": 1.2, "100 K": 4.1, "200 K": 10.0, "298 K": 15.1, "600 K": 26.7, "1000 K": 36.8}, "isochoric_heat_capacity_J_per_K_mol_atoms": {"50 K": 2.5, "100 K": 6.1, "200 K": 11.2, "298 K": 14.3, "600 K": 18.7, "1000 K": 20.9}, "isochoric_specific_heat_at_298_K_J_per_g_K": 0.535, "mean_on_site_force_constant_N_per_m": {"Sr": 116, "Pt": 757, "O": 372, "H": 260}, "rms_displacement_along_one_axis_at_298_K_Å": {"Sr": 0.094, "Pt": 0.074, "O": 0.106, "H": 0.164}, "rms_displacement_along_one_axis_at_0_K_Å": {"Sr": 0.042, "Pt": 0.029, "O": 0.064, "H": 0.136}, "rms_displacement_by_axis_at_298_K_Å": {"Sr": {"a": 0.094, "b": 0.096, "c": 0.09}, "Pt": {"a": 0.075, "b": 0.074, "c": 0.075}, "O": {"a": 0.104, "b": 0.107, "c": 0.108}, "H": {"a": 0.153, "b": 0.171, "c": 0.167}}}, "structure": {"cell": {"a": 5.973, "b": 11.013, "c": 5.987, "beta": 113.07}, "sites": [["Sr", "4e", 0.2726, 0.1277, 0.6049], ["Pt", "2a", 0, 0, 0], ["O", "4e", 0.0173, 0.1691, 0.8747], ["O", "4e", 0.118, 0.5616, 0.2478], ["O", "4e", 0.3471, 0.0263, 0.2354], ["O", "4e", 0.4423, 0.7298, 0.4725], ["H", "4e", 0.1471, 0.6924, 0.734], ["H", "4e", 0.2398, 0.6253, 0.3354], ["H", "4e", 0.3643, 0.7396, 0.0751], ["H", "4e", 0.4106, 0.0872, 0.1586]], "relaxed_in": "r²SCAN", "starting_structure": "a calculated one from the Materials Project"}, "ground_state": {"method": "r²SCAN", "program": "dft", "energy_above_hull_meV_per_atom": 0, "magnetic_order": "none"}, "notes_on_the_results": {"notes": ["The optical frequencies at Γ are without the shift of the longitudinal modes, which takes none above the highest.", "The zone's boundary is listed only where a wave doubles the cell. The softest mode there has 42% of its kinetic energy on Pt, 32% on Sr and 25% on O."]}, "run_times": {"this_property": ["r²SCAN single point, 267 runs: from 8 s (38 atoms, 64 k-points) to 40 s (76 atoms, 32 k-points) on 16 vCPUs, summing to 1.9 h.", "r²SCAN DFPT permittivity and Born charges with their ground state (38 atoms, 24 k-points, further k-points of its own for the field's response): 23 s on 16 vCPUs (AMD EPYC).", "phonopy, phonon spectrum and thermal properties from given force constants (38 atoms): 50 s on 4 vCPUs (Intel Xeon).", "phonopy, phonon density of states from given force constants (38 atoms): 14 s on 4 vCPUs (Intel Xeon).", "phonopy, phonon dispersion from given force constants (38 atoms): 2 s on 4 vCPUs (Intel Xeon).", "Together these used 31 vCPU-hours."]}}